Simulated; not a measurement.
{"material": "amorphous SiO₂/largely crystalline HfO₂ with an oxide layer of 50% Ca and 50% Mg, at 10.9×10¹⁴ cations/cm²", "family": "thinner and thicker dipole layers between amorphous silica and largely crystalline hafnia", "design": {"dopant": "Ca", "codopant": "Mg", "share": 50, "cations": 12}, "added_cations_1e14_per_cm2": {"Ca": 5.44, "Mg": 5.44}, "method": "Learned potentials made this structure. NEP89 quenched the two films, and PET-MAD relaxed them, and then, with every mass set to 25 u, melted the middle of the stack at 5000 K, held it at 3200 K for 4.5 ps, cooled it to 1400 K in 9 ps and then to 100 K, and relaxed it. r²SCAN at 500 eV (PAW, Γ point, dipole correction) then relaxed it for up to 12 steps, towards 0.12 eV/Å. Atoms tagged 0 stayed where the potentials put them, and those tagged 2 moved as one body. The undoped stacks' and crystalline oxides' values were calculated beforehand in the DFT code, with the same PAW files. A threshold shift is the vacuum step of a blank, which is the same stack with a layer of HfO₂, less this stack's. The blank's layer has as many cations as this one. What HSE06 adds to the blank is taken from a blank with eight. No cell was tested for whether bonds still join the silica to the hafnia.", "check_against_measurements": "At this dose the method failed its check. With La, Al and Y, mean shifts from the blank were 0.37 V off, where predicting no shift gives 0.29, though the three came out in the measured order. From the stack with no layer, which wasn't the check's zero, they were 0.20 V off. The measured values were interpolated or scaled from other doses, and the other elements and quantities are unchecked at this one. No measured shift was compared for Ca. Measured with Mg alone, in other stacks: −0.2 V (Ritzenthaler et al., ICICDT 2015) and −0.5 V (Sato et al., VLSI Symposium 2008), both at unknown doses.", "limits": "There is no silicon channel, gate metal or fixed charge, and the layer was put at the interface by hand. The potentials have no explicit long-range electrostatics. PET-MAD's energies favour large dipoles more than r²SCAN's do, so it probably exaggerates differences between layers. The slab's free faces can set its gap. The melt's height is fixed by an assumed volume for each oxide, which the added thickness mostly repeats.", "note": "This is one small glass. Its step scatters from glass to glass by 0.6 to 1.2 V, depending on the layer, so only the mean of many is a prediction. A state's shares are as the DFT code divides it among the atoms, and another division would give other shares.", "zero_of_the_shifts": "The blank only adds HfO₂ to HfO₂, which should shift nothing, yet its vacuum step lies 0.41 ± 0.05 V from that of the stack with no layer, for an unknown cause. So the zero of these shifts is unsure by about that much, and those from the blank were mostly more negative than the measured ones.", "threshold_shift_of_all_cells_V": {"mean": -1.0, "standard_error": 0.08, "cells": 127, "mean_from_the_stack_with_no_layer": -0.579}, "r2SCAN": {"vacuum_step_hafnia_less_silica_eV": 0.337, "slab_gap_eV": 3.839, "highest_filled_state_shares": {"O": 0.95, "Si": 0.0, "Hf": 0.04, "Mg": 0.0, "Ca": 0.0}, "lowest_empty_state_shares": {"O": 0.67, "Si": 0.28, "Hf": 0.0, "Mg": 0.04, "Ca": 0.01}, "threshold_shift_V": -2.113, "largest_force_left_eV_per_angstrom": 0.099, "dopants": {"Ca": {"effective_coordination_number": 5.0, "oxygen_bond_angstrom": 2.366, "share_of_its_oxygens_on_Si": 0.29, "share_of_its_oxygens_on_Hf": 0.71}, "Mg": {"effective_coordination_number": 4.13, "oxygen_bond_angstrom": 2.013, "share_of_its_oxygens_on_Si": 0.75, "share_of_its_oxygens_on_Hf": 0.46}}, "Si_O_Si_bridges": 39, "oxygens_on_one_Si": 18, "O_O_bonds": 0}, "structure_from_the_learned_potentials": {"cell_angstrom": [10.5, 10.5, 29.0], "elements": "O Si O Si O O O O O O Si O Si O O O O Si O Si O O O Si O O Si O O O O Si Si Si O O Si O Si O O O O O O O Si Si Si O Si O Si Si O Si O O O O Si O Si Si O O O O O O Si O O Hf O O O O O O O Hf O O Hf O O Hf Hf Hf Hf O O O O O Hf O O O O O Hf O Hf Hf Hf O Hf O Hf Hf O O O Hf O Hf Hf O O O O Hf O O O O O O Hf O O Hf O O Hf O O Hf Hf O O O Mg O Mg Ca Ca O O O Mg O O O Mg Ca Ca O Mg O Mg O O Ca O Ca", "tags": "100011000101101101011011100110011111000111001110001001111000010000000100112112122211122211122211212112212121122112112112212212222112221121122211111111111111111111111111", "positions_angstrom": [[1.854, 3.208, 10.281], [8.499, 0.38, 6.321], [6.005, 5.307, 7.913], [9.253, 5.872, 6.856], [7.633, 0.975, 13.809], [6.847, 3.704, 9.903], [2.183, 1.842, 8.102], [8.112, 10.235, 7.764], [0.698, 2.908, 6.181], [6.307, 9.163, 9.433], [9.8, 2.844, 7.028], [9.997, 5.945, 10.505], [2.963, 2.477, 9.412], [5.594, 0.103, 7.295], [4.498, 2.188, 14.97], [7.759, 9.925, 11.511], [1.512, 9.627, 7.77], [6.873, 8.686, 10.909], [10.091, 1.973, 8.365], [9.35, 7.189, 9.735], [4.155, 3.79, 9.398], [7.318, 10.379, 5.309], [6.976, 1.219, 9.27], [4.426, 1.607, 11.74], [9.912, 0.298, 13.032], [7.854, 5.862, 6.024], [1.434, 7.113, 6.007], [1.477, 8.933, 12.07], [2.474, 8.562, 9.769], [1.994, 0.681, 5.741], [9.397, 4.352, 7.395], [0.801, 6.961, 14.376], [8.796, 8.32, 15.171], [4.034, 0.652, 14.468], [10.375, 6.376, 13.143], [0.75, 0.34, 10.295], [5.011, 2.874, 6.106], [5.503, 6.865, 5.806], [4.252, 7.87, 5.814], [7.949, 7.471, 10.525], [10.244, 3.888, 12.169], [3.764, 1.319, 10.249], [9.069, 6.907, 8.119], [4.816, 9.271, 5.098], [10.273, 8.578, 9.804], [3.839, 2.969, 12.349], [7.166, 2.197, 10.53], [2.5, 8.381, 8.162], [2.096, 2.129, 6.497], [8.59, 2.023, 6.299], [1.14, 9.305, 10.586], [5.71, 4.23, 5.525], [5.738, 3.947, 8.789], [0.297, 5.408, 11.872], [1.845, 5.718, 11.63], [8.393, 10.259, 13.02], [8.536, 2.679, 19.223], [1.685, 7.072, 7.626], [0.053, 6.23, 5.888], [9.991, 10.393, 6.015], [1.025, 9.971, 6.24], [6.014, 1.78, 11.547], [6.66, 10.376, 8.476], [6.28, 5.552, 6.312], [3.852, 8.416, 7.28], [5.303, 1.534, 5.224], [3.381, 3.003, 6.072], [5.571, 2.79, 7.651], [1.128, 8.597, 5.412], [2.518, 0.127, 14.728], [5.718, 0.02, 5.671], [2.946, 6.941, 5.321], [0.072, 4.227, 17.542], [6.582, 6.079, 16.491], [6.401, 9.253, 22.082], [2.284, 7.5, 14.168], [1.171, 5.162, 20.241], [6.399, 4.006, 22.084], [10.46, 8.332, 14.887], [8.152, 3.68, 23.895], [8.151, 8.931, 23.895], [4.649, 5.12, 22.377], [5.222, 7.63, 16.51], [1.098, 10.423, 20.184], [9.954, 1.046, 19.553], [9.9, 9.254, 22.079], [1.158, 1.238, 23.842], [8.15, 10.369, 22.369], [2.048, 4.595, 16.654], [4.893, 2.758, 17.019], [8.632, 2.64, 17.011], [9.903, 1.279, 21.888], [4.652, 1.238, 23.842], [2.898, 4.007, 22.084], [3.458, 9.44, 17.896], [3.206, 4.529, 15.062], [4.652, 10.368, 22.37], [4.623, 10.457, 20.265], [1.148, 3.678, 23.902], [9.252, 3.271, 15.147], [8.27, 9.312, 16.262], [6.4, 6.53, 21.893], [2.9, 7.784, 23.474], [0.696, 2.575, 19.859], [2.9, 2.531, 23.469], [4.73, 4.191, 13.866], [9.901, 2.533, 23.47], [4.332, 4.933, 20.237], [8.612, 2.764, 13.297], [1.146, 8.931, 23.896], [1.15, 5.118, 22.377], [10.038, 4.15, 19.487], [6.328, 10.155, 18.125], [2.903, 1.284, 21.882], [8.225, 0.016, 20.217], [2.864, 6.246, 19.698], [4.646, 3.678, 23.898], [5.43, 8.391, 18.291], [2.769, 9.342, 19.679], [9.904, 4.003, 22.083], [8.143, 1.241, 23.839], [2.969, 3.019, 17.598], [1.156, 6.49, 23.846], [1.149, 10.37, 22.369], [8.553, 5.334, 20.211], [2.905, 6.534, 21.89], [2.899, 9.258, 22.087], [9.9, 6.53, 21.892], [8.152, 6.49, 23.848], [2.732, 6.013, 17.739], [6.344, 0.848, 19.69], [6.399, 1.28, 21.883], [4.652, 8.927, 23.895], [6.401, 7.782, 23.474], [5.021, 10.166, 15.268], [6.839, 1.92, 16.665], [9.901, 7.786, 23.471], [5.363, 2.43, 19.012], [9.796, 1.106, 17.602], [6.398, 2.532, 23.467], [8.152, 5.12, 22.375], [4.651, 6.487, 23.852], [7.079, 3.866, 13.116], [1.462, 7.824, 19.646], [6.789, 0.027, 16.014], [8.178, 8.763, 13.703], [9.473, 5.146, 15.981], [3.341, 8.655, 15.815], [6.806, 6.197, 12.7], [5.913, 5.598, 14.678], [8.629, 2.152, 11.16], [4.211, 0.446, 12.823], [3.195, 4.452, 11.237], [4.184, 7.791, 19.794], [5.742, 8.045, 11.799], [4.552, 5.46, 12.331], [9.94, 0.091, 8.909], [6.492, 4.781, 19.378], [3.018, 2.789, 19.947], [8.373, 6.759, 15.475], [0.087, 2.399, 10.582], [6.782, 6.938, 18.446], [0.998, 9.901, 13.719], [0.718, 5.839, 15.54], [5.367, 4.586, 17.196], [9.674, 7.57, 20.008], [7.98, 4.63, 17.192], [3.383, 7.482, 12.159]]}, "structure_after_r2SCAN": {"cell_angstrom": [10.5, 10.5, 29.0], "elements": "O Si O Si O O O O O O Si O Si O O O O Si O Si O O O Si O O Si O O O O Si Si Si O O Si O Si O O O O O O O Si Si Si O Si O Si Si O Si O O O O Si O Si Si O O O O O O Si O O Hf O O O O O O O Hf O O Hf O O Hf Hf Hf Hf O O O O O Hf O O O O O Hf O Hf Hf Hf O Hf O Hf Hf O O O Hf O Hf Hf O O O O Hf O O O O O O Hf O O Hf O O Hf O O Hf Hf O O O Mg O Mg Ca Ca O O O Mg O O O Mg Ca Ca O Mg O Mg O O Ca O Ca", "tags": "100011000101101101011011100110011111000111001110001001111000010000000100112112122211122211122211212112212121122112112112212212222112221121122211111111111111111111111111", "positions_angstrom": [[1.884, 3.186, 10.284], [8.499, 0.38, 6.321], [6.005, 5.307, 7.913], [9.253, 5.872, 6.856], [7.689, 0.945, 13.716], [6.862, 3.702, 9.888], [2.183, 1.842, 8.102], [8.112, 10.235, 7.764], [0.698, 2.908, 6.181], [6.317, 9.146, 9.415], [9.8, 2.844, 7.028], [10.026, 5.916, 10.468], [2.981, 2.454, 9.41], [5.594, 0.103, 7.295], [4.573, 2.136, 14.914], [7.823, 9.896, 11.439], [1.512, 9.627, 7.77], [6.902, 8.659, 10.883], [10.091, 1.973, 8.365], [9.373, 7.173, 9.727], [4.164, 3.78, 9.391], [7.318, 10.379, 5.309], [6.986, 1.22, 9.257], [4.456, 1.57, 11.718], [9.975, 0.26, 12.972], [7.854, 5.862, 6.024], [1.434, 7.113, 6.007], [1.514, 8.908, 12.057], [2.49, 8.557, 9.762], [1.994, 0.681, 5.741], [9.397, 4.352, 7.395], [0.859, 6.912, 14.339], [8.85, 8.268, 15.092], [4.104, 0.601, 14.426], [10.43, 6.344, 13.098], [0.771, 0.329, 10.283], [5.011, 2.874, 6.106], [5.503, 6.865, 5.806], [4.252, 7.87, 5.814], [7.964, 7.44, 10.495], [10.308, 3.862, 12.125], [3.797, 1.29, 10.22], [9.069, 6.907, 8.119], [4.816, 9.271, 5.098], [10.285, 8.564, 9.811], [3.853, 2.92, 12.331], [7.189, 2.201, 10.518], [2.5, 8.381, 8.162], [2.096, 2.129, 6.497], [8.59, 2.023, 6.299], [1.156, 9.295, 10.581], [5.71, 4.23, 5.525], [5.738, 3.947, 8.789], [0.343, 5.386, 11.826], [1.885, 5.711, 11.556], [8.456, 10.225, 12.955], [8.599, 2.658, 19.172], [1.685, 7.072, 7.626], [0.053, 6.23, 5.888], [9.991, 10.393, 6.015], [1.025, 9.971, 6.24], [6.04, 1.77, 11.528], [6.66, 10.376, 8.476], [6.28, 5.552, 6.312], [3.852, 8.416, 7.28], [5.303, 1.534, 5.224], [3.381, 3.003, 6.072], [5.571, 2.79, 7.651], [1.128, 8.597, 5.412], [2.588, 0.089, 14.702], [5.718, 0.02, 5.671], [2.946, 6.941, 5.321], [0.135, 4.166, 17.494], [6.632, 6.015, 16.458], [6.458, 9.231, 22.042], [2.344, 7.447, 14.127], [1.23, 5.146, 20.194], [6.456, 3.984, 22.043], [10.517, 8.281, 14.838], [8.209, 3.658, 23.854], [8.208, 8.909, 23.855], [4.706, 5.098, 22.337], [5.284, 7.58, 16.466], [1.144, 10.383, 20.136], [10.021, 1.025, 19.528], [9.957, 9.232, 22.039], [1.215, 1.216, 23.802], [8.207, 10.347, 22.329], [2.095, 4.521, 16.623], [4.965, 2.683, 16.996], [8.709, 2.58, 16.985], [9.96, 1.257, 21.848], [4.709, 1.216, 23.801], [2.954, 3.985, 22.044], [3.535, 9.394, 17.851], [3.217, 4.478, 14.999], [4.708, 10.346, 22.33], [4.686, 10.421, 20.219], [1.205, 3.656, 23.862], [9.313, 3.21, 15.103], [8.35, 9.286, 16.169], [6.457, 6.508, 21.852], [2.957, 7.762, 23.434], [0.754, 2.557, 19.828], [2.957, 2.509, 23.429], [4.762, 4.152, 13.857], [9.958, 2.511, 23.43], [4.394, 4.893, 20.189], [8.678, 2.728, 13.263], [1.203, 8.909, 23.856], [1.207, 5.096, 22.336], [10.097, 4.132, 19.455], [6.412, 10.072, 18.098], [2.96, 1.262, 21.842], [8.289, -0.008, 20.183], [2.932, 6.21, 19.659], [4.703, 3.656, 23.858], [5.482, 8.321, 18.261], [2.836, 9.322, 19.635], [9.96, 3.981, 22.043], [8.2, 1.219, 23.799], [3.035, 2.956, 17.543], [1.213, 6.468, 23.806], [1.206, 10.348, 22.328], [8.605, 5.293, 20.173], [2.962, 6.512, 21.849], [2.956, 9.236, 22.047], [9.957, 6.508, 21.852], [8.209, 6.468, 23.807], [2.791, 5.934, 17.7], [6.408, 0.787, 19.654], [6.456, 1.258, 21.843], [4.708, 8.905, 23.855], [6.458, 7.76, 23.434], [5.094, 10.113, 15.214], [6.911, 1.858, 16.639], [9.958, 7.764, 23.431], [5.44, 2.374, 18.966], [9.864, 1.06, 17.575], [6.455, 2.51, 23.427], [8.209, 5.098, 22.334], [4.708, 6.465, 23.811], [7.168, 3.839, 13.049], [1.55, 7.795, 19.596], [6.831, -0.049, 16.039], [8.252, 8.716, 13.615], [9.524, 5.087, 15.929], [3.411, 8.605, 15.782], [6.839, 6.162, 12.689], [5.954, 5.546, 14.635], [8.669, 2.122, 11.103], [4.255, 0.386, 12.777], [3.223, 4.418, 11.241], [4.238, 7.762, 19.765], [5.774, 8.024, 11.78], [4.593, 5.414, 12.305], [9.842, 0.124, 9.01], [6.561, 4.691, 19.348], [3.07, 2.773, 19.923], [8.417, 6.715, 15.404], [0.124, 2.402, 10.569], [6.798, 6.842, 18.399], [1.054, 9.878, 13.707], [0.767, 5.789, 15.496], [5.427, 4.508, 17.13], [9.813, 7.597, 19.985], [8.042, 4.584, 17.138], [3.426, 7.452, 12.128]]}, "run_times": ["melt and quench of 2 cells with the learned potential PET-MAD, 64 runs (168 atoms): 3,122 to 6,261 s each on 4 vCPUs (AMD EPYC, Intel Xeon).", "r²SCAN relaxation, 127 runs (168 atoms): 114 to 1,164 s each on 16 vCPUs (AMD EPYC, Intel Xeon).", "HSE06 single point, 4 runs (168 atoms): 612 to 856 s each on 16 vCPUs (AMD EPYC, Intel Xeon)."]}